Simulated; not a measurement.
{"formula": "Ni5Rh2Pt5", "space_group": "C2/m", "property": "relaxed structure and formation energy", "method": {"name": "r²SCAN", "program": "dft", "known_error": "On magnetic metals in our tests, it missed measured formation enthalpies by 0.08 eV per atom and volumes by 2% on average. Its competing phases and elements may have used any of our builds. Put on one zero, their energies agreed within 0.13 meV per atom in nine of ten, but about one magnetic run in fifty ended in another state."}, "notes": ["A learned potential took the relaxation's first steps, and DFT finished it. No distortion of lower symmetry was looked for, except any that an order of spins or orbitals brings, so the crystal may be unstable against one.", "The values with spin–orbit coupling rest on a further run, with no atom moved and the spins started along c. All the others leave it out.", "The hull is built from a list of measured and predicted phases of these elements, in the same method. Most of those were relaxed by a learned potential and then loosely by DFT, which in a few left the potential's cell as it was.", "In our tests the cohesive energies of 22 transition metals missed by 0.4 eV per atom on average, and a compound carries its elements' errors in proportion.", "The states at the Fermi level are averaged over about 0.1 eV.", "A label such as Ni1 counts that element's sites, in the structure's order.", "The formation energy is relative to ferromagnetic fcc Ni, fcc Rh and fcc Pt.", "Our list of phases has no other structure of this formula, so none was compared.", "The magnetic orders were compared without spin–orbit coupling, which is strong on Rh, and can change which is lowest.", "r²SCAN can give a metal moments that are too large, or that the real one lacks, and can choose the wrong order."], "values": {"formation_energy_eV_per_atom": -0.077, "energy_above_hull_meV_per_atom": 33, "cohesive_energy_eV_per_atom": 5.29, "band_gap_eV": 0.0, "states_at_fermi_level_per_eV_per_atom": 0.92, "unenhanced_sommerfeld_coefficient_mJ_per_K2_per_mol_of_atoms": 2.17, "density_g_per_cm3": 15.31, "volume_Å3_per_atom": 13.33, "magnetic_order": "ferromagnetic", "kind_of_order_is_decided_in_this_method": true, "net_moment_μB_per_formula_unit": 8.53, "formation_energy_with_spin_orbit_eV_per_atom": -0.073, "band_gap_with_spin_orbit_eV": 0.0, "states_at_fermi_level_with_spin_orbit_per_eV_per_atom": 0.97, "dimensions_of_bonding": 3, "is_polar": false, "nearest_neighbours_Å": {"Ni–Rh": 2.61, "Ni–Pt": 2.62, "Pt–Pt": 2.64}, "neighbours": {"Ni1": "6 Pt (4 at 2.63 and 2 at 2.74 Å), 4 Rh at 2.65 Å and 2 Ni at 2.69 Å [cuboctahedron]", "Ni2": "3 Rh (2 at 2.61 and 1 at 2.70 Å), 6 Pt (4 at 2.63 and 2 at 2.65 Å) and 3 Ni (1 at 2.69, 1 at 2.71 and 1 at 2.73 Å) [cuboctahedron]", "Ni3": "8 Pt at 2.62 to 2.72 Å and 4 Ni (2 at 2.62, 1 at 2.71 and 1 at 2.73 Å) [cuboctahedron]", "Rh": "5 Ni (2 at 2.61, 2 at 2.65 and 1 at 2.70 Å), 5 Pt (1 at 2.63, 3 at 2.70 and 1 at 2.73 Å) and 2 Rh at 2.65 Å [cuboctahedron]", "Pt1": "4 Pt (2 at 2.64 and 2 at 2.68 Å) and 8 Ni (4 at 2.65 and 4 at 2.67 Å) [cuboctahedron]", "Pt2": "6 Ni at 2.62 to 2.74 Å, 3 Pt (1 at 2.64 and 2 at 2.70 Å) and 3 Rh at 2.70 Å [cuboctahedron]", "Pt3": "7 Ni (4 at 2.63, 2 at 2.64 and 1 at 2.72 Å), 2 Rh at 2.63 and 2.73 Å and 3 Pt (1 at 2.68 and 2 at 2.70 Å) [cuboctahedron]"}, "lowest_mixture_of_other_formulas": [{"formula": "NiPt", "space_group": "P4/mmm", "share_of_atoms": 0.833, "formation_energy_eV_per_atom": -0.132, "structure_is_from": "the Materials Project"}, {"formula": "Rh", "share_of_atoms": 0.167}], "energy_above_that_mixture_meV_per_atom": 33}, "structure": {"cell": {"a": 11.459, "b": 3.676, "c": 8.509, "beta": 116.83}, "sites": [["Ni", "2a", 0, 0, 0], ["Ni", "4i", 0.0842, 0, 0.752], ["Ni", "4i", 0.1679, 0, 0.4984], ["Rh", "4i", 0.3346, 0, 0.0036], ["Pt", "2d", 0, 0.5, 0.5], ["Pt", "4i", 0.2543, 0, 0.2565], ["Pt", "4i", 0.4205, 0, 0.7517]], "relaxed_in": "r²SCAN", "before_relaxation": {"source": "a calculated one from the Alexandria database", "space_group": "C2/m", "cell": {"a": 11.512, "b": 3.733, "c": 8.548, "beta": 116.75}, "sites": [["Ni", "2a", 0, 0, 0], ["Ni", "4i", 0.0842, 0, 0.7525], ["Ni", "4i", 0.1671, 0, 0.4986], ["Rh", "4i", 0.3344, 0, 0.0026], ["Pt", "2d", 0, 0.5, 0.5], ["Pt", "4i", 0.2535, 0, 0.2559], ["Pt", "4i", 0.4198, 0, 0.7509]]}}, "run_times": {"relaxation_and_ground_state": ["The learned potential PET-OMat, first guess at the structure, which DFT may not use (12 atoms): 8 s on 4 vCPUs (AMD EPYC).", "r²SCAN single point, 2 runs (12 atoms): 24 s (288 k-points, light settings) and 33 s (72 k-points, spin-polarised) on 4 vCPUs (Intel Xeon).", "r²SCAN single point, 51 runs (spin-polarised): from 15 s (12 atoms, 288 k-points, light settings) to 1.8 min (24 atoms, 144 k-points, light settings) on 16 vCPUs, summing to 37 min.", "r²SCAN relaxation, 3 runs (spin-polarised, 5 steps): from 41 s to 69 s (both of those: 12 atoms, 240 k-points) on 16 vCPUs (Intel Xeon), summing to 2.7 min.", "r²SCAN single point with band energies, 2 runs (12 atoms, 640 k-points, bands at 210 k-points, spin-polarised): 74 to 75 s each on 16 vCPUs (Intel Xeon).", "r²SCAN single point with density of states (12 atoms, 135 k-points, 1,080-point k-mesh for the density of states, spin-polarised): 43 s on 16 vCPUs (Intel Xeon).", "r²SCAN+SOC single point with density of states (12 atoms, 135 k-points, 1,080-point k-mesh for the density of states): 2.9 min on 16 vCPUs (Intel Xeon).", "Together these used 12 vCPU-hours."]}}